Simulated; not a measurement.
{"series": "CH3C(O)CHC(CH2)O* → CH3C(O)CHCCH2* + O*, on the clean faces of conductors", "what_changes": "the face", "about": "These values are gathered from the members' own records, and the series may have further members that aren't given here. A pair of members is compared in the methods that have both. The methods disagree on it if two put it in opposite orders, each by more than any stated margin, and it's otherwise too close to tell if one is within that margin. Signs are counted likewise. A percentage is null where the mean size is within the margin. Agreement between methods doesn't show that they're right.", "quantities": [{"quantity": "the reaction's energy, in eV", "methods_and_checks": ["Plane-wave PAW DFT. rev-vdW-DF2 made the structures and vibrations, from starts that learned potentials proposed, and r²SCAN+rVV10, optB88-vdW and RPBE are single points on those structures. optB88-vdW is close kin to rev-vdW-DF2, so their agreement shows little, and RPBE has no dispersion, so it binds large fragments too weakly. A star marks what is adsorbed. Each fragment is alone in its cell on a clean face, where a film that grows is crowded and rough. Energies are electronic, with no zero-point energy unless they say so. Against 9 binding energies of H, O and small molecules on Ru, Rh and Ir, derived from measurements, the mean absolute error was 0.33 eV (29% of the mean size) in rev-vdW-DF2, 0.49 (43%) in r²SCAN+rVV10, 0.33 (29%) in optB88-vdW and 0.29 (25%) in RPBE. In rev-vdW-DF2, all of them were too strong. RPBE's error is mostly that of NH₃ and two alkanes, which it binds too weakly or not at all. In rev-vdW-DF2, 7 differences between them of over 0.2 eV (0.61 on average) were 25% off, and 100% had the right sign. So rev-vdW-DF2 missed our pass mark (0.2 eV and 25%, with differences under 50% off and 85% right in sign). Trends between faces are barely tested. No measured case had a halogen, a precursor or a large ligand, or was on Mo or a compound."], "members": [{"member": "Al₃Sc(111)", "rev-vdW-DF2": -1.44, "r²SCAN+rVV10": -1.49, "optB88-vdW": -1.48, "RPBE": -1.26}, {"member": "IrAl(110)", "rev-vdW-DF2": 0.03, "r²SCAN+rVV10": 0.11, "optB88-vdW": -0.06, "RPBE": -0.17}, {"member": "IrSi(011)", "rev-vdW-DF2": 1.0, "r²SCAN+rVV10": 1.21, "optB88-vdW": 0.82, "RPBE": 0.71}, {"member": "Mo(321)", "rev-vdW-DF2": -1.24, "r²SCAN+rVV10": -1.29, "optB88-vdW": -1.21, "RPBE": -1.16}, {"member": "NiSi₂(111)", "rev-vdW-DF2": 0.05, "r²SCAN+rVV10": 0.01, "optB88-vdW": 0.07, "RPBE": 0.12}, {"member": "PtSi(011)", "note": "O* moves an atom of the slab by 1.6 Å, so it doesn't simply lie on the face as that was cut.", "rev-vdW-DF2": 0.16, "r²SCAN+rVV10": 0.13, "optB88-vdW": 0.03, "RPBE": -0.22}, {"member": "ScSi(010)", "rev-vdW-DF2": -0.09, "r²SCAN+rVV10": 0.0, "optB88-vdW": -0.17, "RPBE": -0.14}], "agreement": {"margin": 0.05, "all methods but RPBE": {"on_each_member's_sign": {"agree": 3, "disagree": 1, "too_close_to_tell": 3}, "on_each_pair's_order": {"agree": 17, "disagree": 1, "too_close_to_tell": 3}}, "all methods": {"on_each_member's_sign": {"agree": 3, "disagree": 2, "too_close_to_tell": 2}, "on_each_pair's_order": {"agree": 15, "disagree": 3, "too_close_to_tell": 3}}, "r²SCAN+rVV10 against rev-vdW-DF2": {"on_each_member's_sign": {"agree": 4, "disagree": 0, "too_close_to_tell": 3}, "on_each_pair's_order": {"agree": 18, "disagree": 0, "too_close_to_tell": 3}, "mean_difference": 0.03, "mean_absolute_difference_as_percent_of_the_mean_size": 13.7, "mean_absolute_difference_in_changes_between_members_as_percent_of_their_mean_size": 11.5}, "optB88-vdW against rev-vdW-DF2": {"on_each_member's_sign": {"agree": 4, "disagree": 0, "too_close_to_tell": 3}, "on_each_pair's_order": {"agree": 19, "disagree": 0, "too_close_to_tell": 2}, "mean_difference": -0.0671, "mean_absolute_difference_as_percent_of_the_mean_size": 14.2, "mean_absolute_difference_in_changes_between_members_as_percent_of_their_mean_size": 9.6}, "RPBE against rev-vdW-DF2": {"on_each_member's_sign": {"agree": 4, "disagree": 1, "too_close_to_tell": 2}, "on_each_pair's_order": {"agree": 16, "disagree": 2, "too_close_to_tell": 3}, "mean_difference": -0.0843, "mean_absolute_difference_as_percent_of_the_mean_size": 31.2, "mean_absolute_difference_in_changes_between_members_as_percent_of_their_mean_size": 26.2}}}, {"quantity": "the barrier, as the rise from the reactants to the highest of them, the top and the products, in eV", "methods_and_checks": ["Plane-wave PAW DFT. rev-vdW-DF2 made the structures and vibrations, from starts that learned potentials proposed, and r²SCAN+rVV10, optB88-vdW and RPBE are single points on those structures. optB88-vdW is close kin to rev-vdW-DF2, so their agreement shows little, and RPBE has no dispersion, so it binds large fragments too weakly. A star marks what is adsorbed. Each fragment is alone in its cell on a clean face, where a film that grows is crowded and rough. Energies are electronic, with no zero-point energy unless they say so. Against 15 barriers of small molecules on Ru, Rh, Ir and NiAl, derived from measurements (three are those of functionals that match molecular beams, one of them RPBE), the mean absolute error was 0.41 eV (46% of the mean size) in rev-vdW-DF2, 0.50 (55%) in r²SCAN+rVV10, 0.35 (39%) in optB88-vdW and 0.16 (18%) in RPBE. On average rev-vdW-DF2 put the 7 from the gas 0.56 eV (77%) too low, the 5 splittings on the surface 0.29 eV (31%) too low and the 3 recombinations 0.28 eV (22%) too high. In rev-vdW-DF2, 29 differences between them of over 0.2 eV (0.87 on average) were 58% off, and 86% had the right sign. So rev-vdW-DF2 missed our pass mark (0.2 eV and 25%, with differences under 50% off and 85% right in sign). RPBE met it. Trends between faces are barely tested. No measured case had a halogen, a precursor or a large ligand, or was on Mo or a silicide."], "members": [{"member": "Al₃Sc(111)", "rev-vdW-DF2": 0.46, "r²SCAN+rVV10": 0.44, "optB88-vdW": 0.41, "RPBE": 0.72}, {"member": "IrAl(110)", "rev-vdW-DF2": 1.01, "r²SCAN+rVV10": 1.06, "optB88-vdW": 0.97, "RPBE": 1.17}, {"member": "IrSi(011)", "rev-vdW-DF2": 1.42, "r²SCAN+rVV10": 1.6, "optB88-vdW": 1.22, "RPBE": 1.16}, {"member": "Mo(321)", "rev-vdW-DF2": 0.69, "r²SCAN+rVV10": 0.81, "optB88-vdW": 0.59, "RPBE": 0.4}, {"member": "NiSi₂(111)", "note": "The top moves an atom of the slab by 0.86 Å, so it doesn't simply lie on the face as that was cut.", "rev-vdW-DF2": 0.63, "r²SCAN+rVV10": 0.73, "optB88-vdW": 0.57, "RPBE": 0.61}, {"member": "PtSi(011)", "note": "O* moves an atom of the slab by 1.6 Å, so it doesn't simply lie on the face as that was cut.", "rev-vdW-DF2": 1.34, "r²SCAN+rVV10": 1.38, "optB88-vdW": 1.33, "RPBE": 1.09}, {"member": "ScSi(010)", "rev-vdW-DF2": 1.23, "r²SCAN+rVV10": 1.3, "optB88-vdW": 1.28, "RPBE": 1.56}], "agreement": {"margin": 0.05, "all methods but RPBE": {"on_each_member's_sign": {"agree": 7, "disagree": 0}, "on_each_pair's_order": {"agree": 17, "disagree": 2, "too_close_to_tell": 2}}, "all methods": {"on_each_member's_sign": {"agree": 7, "disagree": 0}, "on_each_pair's_order": {"agree": 13, "disagree": 7, "too_close_to_tell": 1}}, "r²SCAN+rVV10 against rev-vdW-DF2": {"on_each_member's_sign": {"agree": 7, "disagree": 0}, "on_each_pair's_order": {"agree": 21, "disagree": 0}, "mean_difference": 0.0771, "mean_absolute_difference_as_percent_of_the_mean_size": 8.6, "mean_absolute_difference_in_changes_between_members_as_percent_of_their_mean_size": 16.7}, "optB88-vdW against rev-vdW-DF2": {"on_each_member's_sign": {"agree": 7, "disagree": 0}, "on_each_pair's_order": {"agree": 17, "disagree": 2, "too_close_to_tell": 2}, "mean_difference": -0.0586, "mean_absolute_difference_as_percent_of_the_mean_size": 7.5, "mean_absolute_difference_in_changes_between_members_as_percent_of_their_mean_size": 19.6}, "RPBE against rev-vdW-DF2": {"on_each_member's_sign": {"agree": 7, "disagree": 0}, "on_each_pair's_order": {"agree": 14, "disagree": 6, "too_close_to_tell": 1}, "mean_difference": -0.01, "mean_absolute_difference_as_percent_of_the_mean_size": 23.2, "mean_absolute_difference_in_changes_between_members_as_percent_of_their_mean_size": 68.4}}}]}